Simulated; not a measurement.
{"property": "capture of carriers at a defect's level", "host": "wurtzite GaN", "formula": "GaN", "space_group": "P6_3mc", "defect": "Al on a site of Ga next to Ca on a site of Ga", "symbol": "Al_Ga–Ca_Ga", "level": "(0/-1)", "series": ["Capture at the levels of Al_Ga–Ca_Ga in wurtzite GaN", "Capture at the (0/-1) level of Al_Ga in wurtzite GaN, alone and with a neighbouring defect", "Capture at the (0/-1) level of Ca_Ga in wurtzite GaN, alone and with a neighbouring defect"], "method": "Every value is calculated by DFT, and not measured, in our plane-wave PAW DFT code. Each is under its method's name: the screened hybrid HSE06; DD-r²SCAN, which is r²SCAN with a share of 1/ε∞ = 0.184 of unscreened exact exchange; the middle-range hybrid HISS; or plain r²SCAN, whose gap is too narrow. The cell has 156 sites, on r²SCAN's lattice, with one mean-value k-point and smooth cutoffs centred on 480 eV (HSE06 and HISS) and 510 eV (DD-r²SCAN and r²SCAN). Each charge's start came from a search of many sites, shapes and spins in r²SCAN and HSE06, on an earlier build. HSE06 relaxed those starts. To find two states that a downhill path joins, one charge's structure is then given the other charge and relaxed. Each method relaxed both states at those spins, and followed each along the line through the minima, with closed shells kept unpolarised. Lower electronic states were searched for at both minima's structures, and not at the other points. The points take a looser SCF tolerance than the default, which moved a test's energy by under 0.2 meV. Where the carrier leaves its orbital on the defect, the difference of the two curves is extended as a straight line. Levels have Kumagai and Oba's correction (Phys. Rev. B 89, 195205), and count from that method's own band edges. The ions beyond the cell are added, as a second vibration that a point charge displaces, to the relaxation energies, Huang–Rhys factors, light, barriers and cross-sections. Cross-sections follow Alkauskas, Yan and Van de Walle (Phys. Rev. B 90, 075202), on each method's anharmonic curves. All take HSE06's electron–phonon coupling with the bands within 26 meV of the edge, uncorrected for the cell's charge, and a point charge's Sommerfeld factor at HSE06's harmonic mean mass. That analysis is by our own code. There is no spin–orbit coupling, dispersion term, vibrational entropy or narrowing of the gap by vibrations.", "lab_check": {"result": "This kind missed most of the marks that were set before it was compared with measurements. Only its levels passed. The figures are HSE06's, mostly for Si, Ge and GaN, and no gate oxide or silicon nitride was checked.", "levels": "Passed in HSE06 and DD-r²SCAN, and missed in the other two. 55 of 57 were found, and missed by 0.13 eV on average (10% of the gap), and by up to 0.67. DD-r²SCAN's missed by 0.13, HISS's by 0.18 and r²SCAN's by 0.28. Differences within a host missed by 0.14 eV, which is 90% of their mean size, though those over 0.2 eV had the right sign in 93% of pairs. The only three in oxides (Ga₂O₃ and ZnO) were all about 0.4 eV too shallow (34 to 71% of their depth). HSE06's gaps of GaN and AlN are 8% too narrow, and the other hybrids' 5 to 16% too wide. Oxides' gaps may be further off.", "relaxation_energies": "Missed. 20 were too large by 0.17 eV on average (53% of the measured mean), as an offset and not a factor, and the other hybrids' were larger still. In GaN about 0.07 eV of that comes from how the measured ones are defined. Changes within a host were good to 28%, and those over 0.1 eV had the right sign in 96% of pairs. Ten phonon energies were 37% too low, largely as they leave out the ions beyond the cell.", "light": "Missed. All 16 energies were too low, by 0.45 eV on average (17%; DD-r²SCAN's missed by 12% and HISS's by 11%) and by up to 1.3 in ZnO, though changes over 0.2 eV within a host all had the right sign. Ten widths in GaN were within 11% on average, but their order was unreliable.", "cross_sections": "Missed badly. 30 of 44 got a value. The 16 that release under three times their relaxation energy were off by a median factor of 10, and by up to 10⁵. The other 14 were off by a median factor of about 6,000, and by up to 10¹⁰ or more, nearly all too low, as were all 7 at attractive centres.", "barriers": "Missed. The cross-sections' own had a value for only 11, which missed by 0.02 eV on average, or as much as their size. Of the 16 classical barriers on the curves, 8 were under 0.1 eV, and the rest were 0.12 to 2.3 eV. So a high barrier or a small cross-section here doesn't show that the real capture is slow."}, "known_error": "A random sample, of 69 levels of 25 defects, was repeated in HSE06 in a cell about twice as large, at one k-point. In gaps over 2 eV the levels moved by 0.3% of the gap on average, the relaxation energies by 1.5% of their mean and the barriers by 5% of theirs. In narrower gaps those were 1.3%, 7% and 27%, the last mostly in a few cases. Cross-sections typically moved under twofold, but at worst by over 10⁵ (in Ge). By the later, fuller set of those repeats, about one in nine distances between the minima, and one in seven Huang–Rhys factors, moved by 10% or more. Searching 26 crossings in all coordinates changed their barriers by about 20% of their mean, and lowered 5 by over 0.1 eV. In a small cell, VASP's HSE06 repeated 172 sums of the two relaxation energies to 0.3% of their mean in the wider gaps, and to 0.5% in the narrower. In one more it ended in another electronic state, and was 55% higher. A barrier that rests on an extended curve is rough. Searching 61 defects again, with three times the random moves, found a lower state at 7 of their 183 stable charges (4%).", "definitions": "Q is the mass-weighted distance along the straight line from the higher charge's minimum (x = 0) to the lower's (x = 1). A charge's relaxation energy is its energy at the other's structure above its own minimum. Its phonon energy is from the cell's curvature along Q about that minimum, and its Huang–Rhys factor counts the phonons in its relaxation. A barrier on the curves is the least classical energy at which the two states meet, with the carrier at its band's edge. Tunnelling or a crossing off the line can make a real activation energy far lower, and a repulsive centre's field adds to it. Marcus's is (released − λ)²/4λ, for the mean relaxation energy λ, where the two are within twofold. A capture is inverted if it releases more than the final charge's relaxation energy. Light's energies are vertical ones, between the level and that band's edge. They're given where they lie in the gap and both charges keep the carrier on the defect, and don't show that it glows. A width is at half height, for a Gaussian. It takes one vibration along the line for all those in the cell, and so is narrower than they would give wherever soft and stiff ones both take part. A cross-section is for direct capture by many phonons alone, into one final structure, and is the coefficient over √(3kT/m), with the density-of-states mass. It leaves out capture through excited or hydrogen-like states, other vibrations, Auger capture and light, so a real one can be far larger. The carrier is taken to be in its band, though many oxides trap holes by themselves. A host's atom between the sites, with an empty site beside it, has sometimes just swung aside by about 1 Å, with its bonds whole. A small v is a vacancy.", "band_gap_eV": {"HSE06": 3.21, "DD-r²SCAN": 3.69, "HISS": 4.06, "r²SCAN": 2.36}, "level_above_valence_band_eV": {"HSE06": 0.49, "DD-r²SCAN": 0.77, "HISS": 0.85, "r²SCAN": 0.15}, "distance_between_the_minima_u½Å": {"HSE06": 1.89, "DD-r²SCAN": 1.95, "HISS": 2.0, "r²SCAN": 0.86}, "longest_move_of_an_atom_Å": {"HSE06": 0.14, "DD-r²SCAN": 0.14, "HISS": 0.13, "r²SCAN": 0.07}, "part_of_each_relaxation_energy_from_ions_beyond_the_cell_eV": 0.14, "states": [{"charge": 0, "net_spin_μB": 1, "structure_in_HSE06": "One Al lies on a 4-fold site of Ga, with 4 N at 1.84 to 1.91 Å. One Ca lies on a 4-fold site of Ga, with 4 N at 2.20 to 2.26 Å. Those two atoms are 3.30 Å apart.", "relaxation_is_a_rough_one_from_an_extended_curve_in": "HSE06, DD-r²SCAN and r²SCAN", "relaxation_energy_eV": {"HSE06": 0.48, "DD-r²SCAN": 0.57, "HISS": 0.69, "r²SCAN": 0.18}, "phonon_energy_meV": {"HSE06": 31, "DD-r²SCAN": 32, "HISS": 34, "r²SCAN": 21}, "Huang_Rhys_factor": {"HSE06": 13.0, "DD-r²SCAN": 15.0, "HISS": 18.0, "r²SCAN": 3.5}}, {"charge": -1, "net_spin_μB": 0, "structure_in_HSE06": "One Ca lies on a 4-fold site of Ga, with 4 N at 2.22 to 2.24 Å. Those two atoms are 3.24 Å apart.", "relaxation_energy_eV": {"HSE06": 0.63, "DD-r²SCAN": 0.67, "HISS": 0.76, "r²SCAN": 0.23}, "phonon_energy_meV": {"HSE06": 34, "DD-r²SCAN": 35, "HISS": 37, "r²SCAN": 31}, "Huang_Rhys_factor": {"HSE06": 16.0, "DD-r²SCAN": 17.0, "HISS": 18.0, "r²SCAN": 4.3}}], "electron_capture": {"reaction": "Al_Ga–Ca_Ga(0) + e⁻ → Al_Ga–Ca_Ga(-1)", "centre": "neutral", "energy_released_eV": {"HSE06": 2.73, "DD-r²SCAN": 2.92, "HISS": 3.21, "r²SCAN": 2.21}, "barrier_rests_on_an_extended_curve_in": "r²SCAN", "barrier_on_the_curves_eV": {"r²SCAN": "2.1 to over 2.5, by where the extension begins"}, "Marcus's_barrier_eV": {"HSE06": 2.12, "DD-r²SCAN": 2.12, "HISS": 2.13, "r²SCAN": "over 2.5"}, "emitted_light_eV": {"HSE06": 2.1, "DD-r²SCAN": 2.24, "HISS": 2.45, "r²SCAN": 1.98}, "its_width_at_0_K_eV": {"HSE06": 0.41, "DD-r²SCAN": 0.42, "HISS": 0.44, "r²SCAN": 0.31}, "absorbed_light_that_frees_the_carrier_eV": {"HISS": 3.9}, "doubts_on_the_cross_section": "In HSE06 the capture releases over three times its relaxation energy, where one vibration gives far too little, and other routes usually take over. The coupling along the line is very weak, as it is where symmetry forbids it, so other vibrations, or a band just past the edge, may carry the capture.", "direct_multiphonon_cross_section_at_300_K_cm²": {"HSE06": "under 1e-24", "DD-r²SCAN": "under 1e-24", "HISS": "under 1e-24"}, "in_HSE06": {"coupling_eV_per_u½Å": 0.002, "coupling_taken_at": "Al_Ga–Ca_Ga(0)", "Sommerfeld_factor_at_300_K": 1.0}}, "hole_capture": {"reaction": "Al_Ga–Ca_Ga(-1) + h⁺ → Al_Ga–Ca_Ga(0)", "centre": "attractive", "energy_released_eV": {"HSE06": 0.49, "DD-r²SCAN": 0.77, "HISS": 0.85, "r²SCAN": 0.15}, "barrier_rests_on_an_extended_curve_in": "HSE06, DD-r²SCAN, HISS and r²SCAN", "barrier_on_the_curves_eV": {"HSE06": 0.0, "DD-r²SCAN": 0.02, "HISS": 0.01, "r²SCAN": 0.0}, "Marcus's_barrier_eV": {"HSE06": 0.0, "DD-r²SCAN": 0.01, "HISS": 0.01, "r²SCAN": 0.0}, "emitted_light_eV": {"HISS": 0.15}, "absorbed_light_that_frees_the_carrier_eV": {"HSE06": 1.12, "DD-r²SCAN": 1.45, "HISS": 1.6, "r²SCAN": 0.38}, "doubts_on_the_cross_section": "A value over 3.2e-14 cm² passes what s-wave scattering allows at 300 K, so it only shows that the capture is very fast.", "direct_multiphonon_cross_section_at_300_K_cm²": {"HSE06": 4.5e-13, "DD-r²SCAN": 2.7e-13, "HISS": 3.4e-13, "r²SCAN": 1.5e-13}, "its_range_among_the_hybrids_in_decades": 0.2, "in_HSE06": {"coupling_eV_per_u½Å": 0.051, "coupling_taken_at": "Al_Ga–Ca_Ga(0)", "Sommerfeld_factor_at_300_K": 12.0, "coefficient_at_300_K_cm³_per_s": 4.5e-06, "cross_section_cm²": {"150 K": 9.9e-13, "450 K": 2.7e-13}, "its_activation_energy_near_300_K_eV": -0.03}}, "agreement_between_methods": {"the_level_lies": {"in the gap's lower half": "HSE06, DD-r²SCAN, HISS and r²SCAN"}, "the_lower_barrier_on_the_curves_is": {"the hole's": "HSE06, DD-r²SCAN and HISS"}, "the_electron's_capture_is": {"inverted": "HSE06, DD-r²SCAN, HISS and r²SCAN"}, "the_hole's_capture_is": {"inverted": "HSE06, DD-r²SCAN and HISS", "not inverted": "r²SCAN"}, "range_of_λ_among_the_hybrids_as_percent_of_its_mean": 27}, "atoms_in_HSE06": {"orbital_that_takes_the_carrier": "By Löwdin's projections at x = 0.5 and one k-point, which can make like atoms differ, it has 59% on N7 (mostly p), 6% on N9 (mostly p) and 6% on N10 (mostly p), and 6% on the half of the atoms that is furthest from the defect.", "bonds_and_near_distances_that_change_most_Å_from_0_to_-1": ["Ga1–N7 1.981 → 1.893", "N7–Ga2 1.958 → 1.883", "Ga3–N7 1.958 → 1.884", "N8–Ca1 3.054 → 3.115", "N7–Ca1 2.264 → 2.217", "N8–Ga1 1.939 → 1.978"], "columns": "atom | place at x = 0, in Å from the defect's middle | move to x = 1, in Å | moments at x = 0 and 1, in μB | Bader charges likewise", "nearest_atoms": ["Al1 | 0.84 1.42 0.05 | 0.00 0.01 -0.01 | 0.00 0.00 | 2.48 2.48", "Ca1 | -0.84 -1.42 -0.05 | 0.07 0.04 0.05 | 0.06 0.00 | 1.47 1.46", "N1 | -0.72 0.71 -0.63 | 0.00 0.04 -0.01 | 0.01 0.00 | -1.94 -1.96", "N2 | 0.86 3.21 -0.56 | 0.01 0.01 0.00 | 0.00 0.00 | -1.87 -1.88", "N3 | 2.38 0.48 -0.56 | 0.00 0.00 0.00 | 0.00 0.00 | -1.88 -1.88", "N4 | 0.83 1.37 1.96 | 0.00 0.00 0.00 | 0.00 0.00 | -1.87 -1.88", "N5 | 1.03 -2.42 -0.65 | 0.04 -0.02 -0.02 | 0.01 0.00 | -1.74 -1.74", "N6 | -0.77 -1.39 2.19 | 0.01 0.00 0.05 | 0.00 0.00 | -1.74 -1.74", "N7 | -2.71 -2.51 -0.71 | 0.12 0.07 0.04 | 0.66 0.00 | -1.32 -1.74", "N8 | -0.77 -1.38 -3.10 | 0.00 0.00 -0.01 | 0.01 0.00 | -1.69 -1.69", "Ga1 | -2.40 -2.33 -2.66 | 0.00 0.00 0.11 | 0.02 0.00 | 1.67 1.68", "Ga2 | -4.07 -1.35 0.09 | 0.07 -0.06 -0.04 | 0.02 0.00 | 1.67 1.68", "Ga3 | -2.39 -4.26 0.09 | -0.01 0.09 -0.04 | 0.02 0.00 | 1.67 1.68", "N9 | -5.59 -2.32 -0.59 | -0.02 0.01 0.01 | 0.06 0.00 | -1.66 -1.69", "N10 | -3.98 -5.10 -0.59 | 0.00 -0.02 0.01 | 0.05 0.00 | -1.67 -1.69"]}, "curves_in_HSE06": {"columns": "x | Q in u½Å | the cell's energy in eV above its own minimum, of Al_Ga–Ca_Ga(0) | of Al_Ga–Ca_Ga(-1). Brackets mark a point that the curve leaves out, as one charge's electrons are changing their state there or before it, and a dash one that wasn't obtained.", "points": ["-2.54 | -4.81 | 2.585 | 5.328", "-1.85 | -3.50 | 1.391 | 3.588", "-1.21 | -2.28 | 0.599 | 2.234", "-0.60 | -1.14 | 0.149 | 1.216", "0.00 | 0.00 | 0.000 | 0.487", "0.25 | 0.47 | 0.025 | 0.277", "0.50 | 0.95 | 0.095 | 0.124", "0.75 | 1.42 | 0.197 | 0.031", "1.00 | 1.89 | (0.297) | 0.000", "1.53 | 2.89 | (0.466) | 0.144", "2.08 | 3.93 | – | 0.605", "2.63 | 4.97 | – | 1.403", "3.21 | 6.07 | – | 2.601"]}, "host_crystal": {"primitive_cell_Å": ["3.1839 0.0000 0.0000", "-1.5920 2.7574 0.0000", "0.0000 0.0000 5.1846"], "supercell_matrix": [[3, -1, 1], [-2, -3, 2], [1, -2, -2]], "nearest_image_Å": 12.6, "means_over_directions_in_r²SCAN": {"optical_permittivity": 5.43, "static_permittivity": 9.95, "mean_longitudinal_optical_phonon_meV": 91}, "masses_of_one_band_and_valley_in_HSE06": {"electron": {"density_of_states": 0.2, "harmonic_mean": 0.2}, "hole": {"density_of_states": 1.4, "harmonic_mean": 0.51}}}, "run_times": ["HSE06 relaxation and search for lower electronic states in our DFT code, 3 runs (156 atoms): 20 to 33 s each on one H100.", "HSE06 in our DFT code: both charges' relaxations, the points of both curves, and the searches for lower electronic states (156 atoms): 187 s on one H100.", "HSE06 relaxation of the perfect supercell, and band edges in the primitive cell, in our DFT code (156 atoms): 19 s on one H200.", "HSE06 electron–phonon couplings with the band edges in our DFT code (156 atoms): 140 s on one H100.", "DD-r²SCAN in our DFT code: both charges' relaxations, the points of both curves, and the searches for lower electronic states (156 atoms): 206 s on one H100.", "DD-r²SCAN relaxation of the perfect supercell, and band edges in the primitive cell, in our DFT code (156 atoms): 17 s on one H200.", "HISS in our DFT code: both charges' relaxations, the points of both curves, and the searches for lower electronic states (156 atoms): 366 s on one H100.", "HISS relaxation of the perfect supercell, and band edges in the primitive cell, in our DFT code (156 atoms): 28 s on one H200.", "r²SCAN in our DFT code: both charges' relaxations, the points of both curves, and the searches for lower electronic states (156 atoms): 895 s on 32 vCPUs (AMD EPYC 9755).", "r²SCAN relaxation of the perfect supercell, and band edges in the primitive cell, in our DFT code (156 atoms): 12 s on one H200."]}